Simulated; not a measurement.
{"formula": "Ba2SrAg3O6", "space_group": "P4/mmm", "property": "orbital make-up of the electronic states", "method": {"name": "r²SCAN, with Löwdin's projections of the states", "program": "our DFT code", "known_error": "In our tests on 61 crystals, our DFT code and VASP agreed within 0.05 eV on a centre and 1 point on a share nine times in ten, but another choice of orbitals often changes a share by 10 to 60% of itself, and typically moves a centre by 0.1 eV, or by 0.3 for an early metal's d and 0.7 for a metal's p."}, "notes": ["Our DFT code projects the states on free atoms' orbitals, made orthogonal by Löwdin's method, and our own script averages over energy, so counts and shares are approximate.", "A shell's centre is the mean energy of the middle 80% of its filled states, over all its element's atoms, and its marks are the means around their 10% and 90% points. Its count includes its share of the bonds, so a formally empty shell has one too.", "What a shell has below the lowest energy that is counted, as in the 2s bands of N, O and F, is left out, so its count can be short.", "Energies are from the Fermi level, and states are counted down to −12 eV, or −17 for Ba 5p. A shell may have gaps between its marks, so its centre is a mean and needn't be a level. Weight in a distant band can pull a mark far out, and the centre too.", "Densities of states are of both spins, and are converged to about 5%, except beside narrow peaks and in dips. Those at the Fermi level are averaged over about 0.1 eV, so beside a steep edge they take in its tail.", "The rest of the states lies in shells that aren't named, such as most elements' outer s, or in no orbital, as between the atoms. Most metals' empty p shells aren't projected on, so their neighbours' counts and shares take in part of that weight.", "The empty d shells of Ba and Sr are projected on for the shares, and not for the counts.", "The d shells of Ba and Sr are wide enough to take in part of the neighbours' states, so their weight at the Fermi level can be too high.", "These states are calculated without spin–orbit coupling, which would split Ba 5p."], "caution": "The crystal's structure or ground state is in some doubt; see the notes after the results.", "values": {"filled_shells": {"Ag 4d": {"electrons_per_atom": 9.3, "centre_eV": -3.79, "lower_mark_eV": -5.6, "upper_mark_eV": -1.2}, "Ba 5p": {"electrons_per_atom": 5.9, "centre_eV": -11.41, "lower_mark_eV": -11.6, "upper_mark_eV": -11.0}, "O 2p": {"electrons_per_atom": 5.2, "centre_eV": -2.14, "lower_mark_eV": -5.4, "upper_mark_eV": -0.5}}, "states_at_the_fermi_level_per_eV_per_atom": 0.39, "mean_states_per_eV_per_atom_in_ranges_from_the_fermi_level": {"−1.5 to 0 eV": 1.08, "−0.3 to 0 eV": 0.76, "0 to 0.3 eV": 0.13, "0 to 1.5 eV": 0.1}, "shares_at_the_fermi_level_percent": {"O 2p": 67, "Ag 4d": 24, "Ba 5d": 2, "the rest": 7}, "states_at_the_fermi_level_per_eV_per_atom_of_its_element": {"Ag 4d": 0.37, "Ba 5d": 0.043, "Sr 4d": 0.004, "O 2p": 0.52}}, "structure": {"cell": {"a": 4.072, "c": 12.489}, "sites": [["Ag", "1a", 0, 0, 0], ["Ag", "2g", 0, 0, 0.3613], ["Ba", "2h", 0.5, 0.5, 0.2025], ["Sr", "1d", 0.5, 0.5, 0.5], ["O", "2g", 0, 0, 0.1611], ["O", "4i", 0, 0.5, 0.3669]], "relaxed_in": "r²SCAN", "starting_structure": "a calculated one from the Alexandria database"}, "ground_state": {"method": "r²SCAN", "program": "our DFT code", "energy_above_hull_meV_per_atom": 64, "magnetic_order": "none"}, "notes_on_the_results": {"notes": ["Within 1.5 eV of the Fermi level the density of states, per eV and atom and averaged over about 0.1 eV, is highest (1.60) at −1.05 eV. It stays above half of that from −1.78 to −0.68 eV, which reaches beyond those 1.5 eV. Within 1.5 eV of the Fermi level it is lowest (0.067) at the upper end of that range.", "The remaining notes are on the crystal's structure and ground state.", "By the formula's charges, there are holes on its Ag or its anions, which r²SCAN may spread too far. So the real crystal may have moments or a gap, as most other salts with such holes do in our calculations."]}, "run_times": {"this_property": ["Our DFT code, r²SCAN single point with density of states, 2 runs (12 atoms, 243 k-points, 1,536-point k-mesh for the density of states): 21 to 22 s each on 16 vCPUs.", "Of these, the runs added for the analysis of the shells (methods run: r²SCAN) used 5.9 vCPU-minutes.", "Of these, the runs added for the analysis of the Fermi level (methods run: r²SCAN) used 5.6 vCPU-minutes.", "A calculation may also rest on runs that weren't added for it."]}}